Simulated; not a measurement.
{"formula": "SrNiCoF6", "space_group": "P-31c", "property": "lattice thermal conductivity", "of": {"temperature_K": 300}, "method": {"name": "the phonons' Boltzmann equation with three-phonon, four-phonon and isotope scattering but none by spins, and wave-like tunnelling between branches, on forces from r²SCAN+U", "program": "The DFT code, phono3py 4.13 and FourPhonon 1.3, with our own scripts for the force constants", "known_error": "In our test of r²SCAN near 300 K on 44 crystals that are bonded in three dimensions, it lay typically 13% above single crystals' measured values and 50% above polycrystals', and one in ten was off by a factor of 2. None of those was a metal or a magnet, or held hydrogen."}, "notes": ["The crystal is taken as perfectly ordered, and any mixing of its elements on one kind of site, as in a solid solution, would usually lower the conductivity, and greatly if their masses differ widely.", "The conductivity is a mean over directions, for the perfect lattice as it is at 0 K, whether or not that survives to this temperature.", "The force constants were fitted to the forces in 78 randomly displaced supercells, with Born charges found by perturbation theory with PBEsol+U, on the crystal as relaxed in that, with a U of 3.32 eV on Co and 6.2 eV on Ni.", "The forces are those of the ferromagnetic state that was calculated, at 0 K. Heat that the spins carry is left out, and so is their scattering of phonons. That scattering would lower the lattice's part, above all where the spins are disordered. In our test at 300 K, MnF₂, MnO and MnTe, and NiO and Fe₂O₃ with a U, came out at 0.7 to 1.4 times their measured conductivities, but Cr₂O₃ at 3.4 times.", "The strongest bonds set the cubic forces' share, which says little of a loosely held atom.", "The carriers' medians are weighted by the heat that each mode carries, and that of the free path needn't be the product of the other two. These medians follow whichever modes still carry the heat, so more scattering can raise them.", "Branches are counted from the lowest at each wavevector.", "The phonons' mesh has 405 wavevectors, and a listed mode's share of the heat is that of all its equivalent wavevectors together. The modes nearest Γ also stand for the longer waves that the mesh misses, so their shares, and those of the lowest frequencies, depend on the mesh.", "Tunnelling between branches is in the conductivity, and is left out of the shares of the heat and of the medians.", "The heat capacity and the diffusivity too are the vibrations' alone.", "Wavevectors q are in the reciprocal axes of the conventional cell.", "The remaining notes are on the crystal's structure and ground state.", "In our tests on five chlorides and bromides, the gap in r²SCAN with a U was up to 1.5 eV too narrow. We have tested no fluoride, whose gap may be several eV too narrow.", "r²SCAN+U can choose the wrong magnetic order, or give one to a crystal that really has none."], "caution": "Some of these results are doubtful; see the notes after them.", "values": {"conductivity_W_per_m_K": 3.8, "conductivity_by_axis_W_per_m_K": {"a": 4.0, "b": 4.0, "c": 3.3}, "isotopically_pure_conductivity_W_per_m_K": 3.8, "conductivity_in_100_nm_grains_W_per_m_K": 3.0, "conductivity_by_axis_within_one_100_nm_grain_W_per_m_K": {"a": 3.1, "b": 3.1, "c": 2.6}, "frequency_below_which_heat_is_carried_in_100_nm_grains_cm-1": {"50%": 61, "90%": 153}, "percent_of_heat_by_the_lowest_three_branches_in_100_nm_grains": 54, "lattice_thermal_diffusivity_mm2_per_s": 1.5, "isochoric_heat_capacity_MJ_per_m3_K": 2.55, "heat_carriers": {"median_free_path_nm": 19, "median_speed_km_per_s": 2.5, "median_lifetime_ps": 7.3, "percent_of_heat_capacity_that_carries_half_the_heat": 1.1}, "frequency_below_which_heat_is_carried_cm-1": {"50%": 54, "90%": 129}, "percent_of_heat_by_frequency_cm-1": {"0 to 40": 27, "40 to 60": 33, "60 to 80": 14, "80 to 100": 9, "100 to 120": 5, "120 to 140": 4, "140 to 160": 2, "160 to 180": 1, "180 to 200": 1, "over 200": 5}, "percent_of_heat_by_branch": {"1": 19, "2": 24, "3": 21, "4": 7, "5": 5, "6": 4, "7 to 54": 20}, "modes_that_carry_the_most_heat": [{"branch": 3, "at": "q = (1/9, 0, 0)", "equivalent_wavevectors": 6, "frequency_cm-1": 42, "speed_km_per_s": 5.2, "lifetime_ps": 18, "percent_of_heat": 6.7}, {"branch": 1, "at": "q = (1/9, 0, 1/5)", "equivalent_wavevectors": 12, "frequency_cm-1": 23, "speed_km_per_s": 2.5, "lifetime_ps": 39, "percent_of_heat": 5.4}, {"branch": 2, "at": "q = (1/9, 0, 1/5)", "equivalent_wavevectors": 12, "frequency_cm-1": 27, "speed_km_per_s": 3.2, "lifetime_ps": 23, "percent_of_heat": 5.1}, {"branch": 3, "at": "q = (1/9, 0, 1/5)", "equivalent_wavevectors": 12, "frequency_cm-1": 54, "speed_km_per_s": 4.8, "lifetime_ps": 9.0, "percent_of_heat": 4.5}, {"branch": 2, "at": "q = (1/9, 0, 0)", "equivalent_wavevectors": 6, "frequency_cm-1": 26, "speed_km_per_s": 3.2, "lifetime_ps": 28, "percent_of_heat": 4.0}, {"branch": 2, "at": "q = (2/9, 0, 1/5)", "equivalent_wavevectors": 12, "frequency_cm-1": 49, "speed_km_per_s": 3.3, "lifetime_ps": 11, "percent_of_heat": 2.1}, {"branch": 3, "at": "q = (1/9, 1/9, 0)", "equivalent_wavevectors": 6, "frequency_cm-1": 72, "speed_km_per_s": 5.1, "lifetime_ps": 7.4, "percent_of_heat": 1.9}, {"branch": 2, "at": "q = (1/9, 0, 2/5)", "equivalent_wavevectors": 12, "frequency_cm-1": 44, "speed_km_per_s": 3.5, "lifetime_ps": 8.6, "percent_of_heat": 1.8}], "heat_capacity_weighted_anharmonic_linewidth_percent_of_frequency": 2.9, "cubic_forces_at_classical_thermal_displacements_percent_of_harmonic": 23, "four_phonon_percent_of_heat_carrying_phonons_scattering": 11, "tunnelling_percent_of_conductivity": 11}, "structure": {"cell": {"a": 5.31, "c": 10.403}, "sites": [["Sr", "2b", 0, 0, 0], ["Ni", "2c", "1/3", "2/3", 0.25], ["Co", "2d", "2/3", "1/3", 0.25], ["F", "12i", 0.0049, 0.363, 0.1441]], "relaxed_in": "r²SCAN+U (U = 2.4 eV on Ni and 2.3 eV on Co)", "starting_structure": "a calculated one from the Alexandria database"}, "ground_state": {"method": "r²SCAN+U", "program": "dft", "energy_above_hull_meV_per_atom": 21, "magnetic_order": "ferromagnetic", "kind_of_order_is_decided_in_this_method": false}, "notes_on_the_results": {"notes": ["Those differ slightly, which adds to the error of any difference between the runs, and can by itself fail a check.", "The conductivity would be 12% higher without four-phonon scattering, and unchanged in the relaxation-time approximation.", "Our own correction for the longest sound waves, which phono3py's mesh samples poorly, gives 12% of the conductivity.", "The grains' walls are taken to scatter every phonon. The conductivity in grains includes 0.42 W/(m K) of tunnelling, which was calculated again with the walls' scattering added to the modes' widths. The values by axis within one grain include tunnelling.", "Tunnelling isn't calculated again for the mean values without four-phonon scattering and with one isotope of each element, but is held at 0.42 W/(m K).", "By the fitted force constants, the lowest optical mode at Γ is 80 cm⁻¹, moving the atoms mostly perpendicular to c, with 50% of its kinetic energy on F, 25% on Ni and 25% on Co; and the lowest mode of the waves that double the cell, at M, is 33 cm⁻¹, moving the atoms mostly perpendicular to c, with 41% of its kinetic energy on Sr, 33% on F, 15% on Co and 11% on Ni. Under 40 cm⁻¹ the fit can be off by tens of cm⁻¹, and can hide a weak instability. A mode can be low because its atoms are heavy, so these shares needn't show which atom is held most loosely.", "A separate calculation of its harmonic spectrum, by frozen waves, found no imaginary mode at its own wavevectors.", "The remaining notes are on the crystal's structure and ground state.", "The magnetic order is undecided, since the lowest states are too close to rank with confidence."]}, "run_times": {"this_property": ["Drawing of randomly displaced supercells: 2 s on 4 vCPUs (AMD EPYC).", "r²SCAN+U single point, 76 runs (spin-polarised): from 10 s (54 atoms, 4 k-points) to 2.1 min (90 atoms, 6 k-points) on 16 vCPUs, summing to 49 min.", "r²SCAN+U single point, 6 runs (54 atoms, 3 k-points, spin-polarised): 57 to 86 s each on 4 vCPUs (Intel Xeon), summing to 6.9 min.", "PBEsol+U single point (18 atoms, 48 k-points, spin-polarised): 23 s on 4 vCPUs (Intel Xeon).", "PBEsol+U search for the lowest filling of the orbitals, 2 runs (18 atoms, 12 k-points, spin-polarised, light settings): 11 s to 1.8 min each on 4 vCPUs (Intel Xeon).", "PBEsol+U single point, 4 runs (18 atoms, spin-polarised): from 11 s (32 k-points, light settings) to 40 s (196 k-points) on 4 vCPUs (Intel Xeon), summing to 82 s.", "PBEsol+U relaxation (18 atoms, 48 k-points, spin-polarised, 5 steps): 34 s on 4 vCPUs (Intel Xeon).", "PBEsol+U single point with band energies (18 atoms, 196 k-points, bands at 37 k-points, spin-polarised): 9 s on 16 vCPUs (AMD EPYC).", "PBEsol+U single point with band energies (18 atoms, 196 k-points, bands at 9 k-points, spin-polarised): 37 s on 4 vCPUs (Intel Xeon).", "PBEsol+U DFPT permittivity and Born charges with their ground state (18 atoms, 48 k-points, spin-polarised): 1.8 min on 16 vCPUs (AMD EPYC).", "phono3py and FourPhonon, phonon Boltzmann transport with three-phonon scattering and randomly sampled four-phonon processes, after a fit of force constants to given forces (18 atoms, 405 three-phonon q-points): 3.7 min on 16 vCPUs (Intel Xeon).", "Together these used 15 vCPU-hours."]}}